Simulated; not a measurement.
{"material": "amorphous P₀.₈Sc₀.₂O₂.₃ on GaN", "family": "amorphous insulators on GaN and silicon carbide", "design": {"channel": "GaN", "host": "P", "guest": "Sc", "share": 0.2, "nitrogen": 0}, "what": "one periodic stack of amorphous P₀.₈Sc₀.₂O₂.₃ and GaN(0001), with two interfaces", "formula": "Ga120Sc7H18N120O87P27", "method": "Quenched from the melt with the learned potential PET-MAD, and partly relaxed in r²SCAN with the channel's inner planes held. The barriers use this stack's line-up, HSE06 edges for the channel, and dielectric-dependent PBE0 edges for the vibrating glass. The channel is two mirrored halves, whose backs are capped with hydrogen and face each other across a gap.", "check_against_measurements": {"summary": "Barriers for holes were compared with 18 photoemission values from three groups, mostly of simple oxides on GaN. A change of insulator within one group's values was 0.63 eV off, against 1.03 eV for predicting no change, but among the metal oxides alone it was hardly better than predicting no change. Barriers for electrons failed the same check (1.6 eV off, no better than no change), and oxynitrides, the interface's own dipole and the other properties are unchecked.", "properties": {"barrier for holes": {"bar": "missed, with an error in a change of 0.63 eV, where 0.5 was allowed and predicting no change gives 1.03", "least_change_taken_as_resolved": "0.65 eV"}}, "failed": {"barrier for electrons": "an error in a change of 1.63 eV, against a bar of 0.50 and 1.60 for predicting no change"}}, "known_limit": "Against 12 measured cases on GaN and SiC, ten of this method's conduction edges were within about 0.8 eV, as often high as low. MgO's was about 3 eV too low, and that of an oxide of Al and Ti 1.5 eV too high. So a change in the barrier for electrons between insulators was no better than predicting none.", "caveats": ["By our own rule, a cell is partly crystallised if its cations' strongest Bragg peak is over half a perfect crystal's. Glassy ones have 0.15 to 0.4 of it, and some lie between.", "The hybrid's gaps of these glasses can miss those of real films by about 2 eV either way. Silica's is 9.9 eV against a measured 8.9 (Afanas'ev and Stesmans, 2000), and MgO's barriers on GaN are 2.3 eV for holes and 0.1 for electrons, against a measured 1.2 and 2.8 (Supardan and colleagues, 2019)."], "quench_ps": 14.1, "partly_crystallised": false, "strongest_bragg_peak_of_the_cations": 0.256, "barriers_ev": {"electrons": 4.243, "holes": 1.458}, "r2scan_gap_at_one_k_point_ev": 1.995, "largest_force_left_ev_angstrom": 0.032, "structure_from_learned_potential": {"lattice_angstrom": [[9.567, 5.524, 0.0], [-9.567, 5.524, 0.0], [0.0, 0.0, 47.225]], "sites_fractional": [["Ga", 0.002, 0.5044, 0.5911], ["Ga", 0.1673, 0.8372, 0.5924], ["Ga", 0.0037, 0.0043, 0.5934], ["Ga", 0.1685, 0.3387, 0.5921], ["Ga", 0.3318, 0.6693, 0.5937], ["Ga", 0.336, 0.1665, 0.5953], ["Ga", 0.5105, 0.5195, 0.5955], ["Ga", 0.6704, 0.8406, 0.5967], ["Ga", 0.5017, 0.0047, 0.5924], ["Ga", 0.6653, 0.3392, 0.592], ["Ga", 0.8354, 0.6746, 0.5974], ["Ga", 0.8386, 0.1747, 0.5932], ["N", 0.1682, 0.6717, 0.5797], ["N", 0.3349, 0.0026, 0.5797], ["N", 0.1722, 0.1718, 0.5814], ["N", 0.3364, 0.5043, 0.5805], ["N", 0.503, 0.8375, 0.5818], ["N", 0.4961, 0.3384, 0.5812], ["N", 0.676, 0.6823, 0.5806], ["N", 0.8367, 0.0065, 0.5813], ["N", 0.6705, 0.1731, 0.5803], ["N", 0.8344, 0.5069, 0.5812], ["N", 0.0002, 0.8363, 0.5796], ["N", 0.0026, 0.3378, 0.5781], ["Ga", 0.1674, 0.6677, 0.5386], ["Ga", 0.3332, 0.0005, 0.5387], ["Ga", 0.1678, 0.167, 0.5394], ["Ga", 0.3344, 0.5005, 0.5392], ["Ga", 0.5013, 0.8335, 0.5397], ["Ga", 0.4983, 0.334, 0.5396], ["Ga", 0.6687, 0.6692, 0.5398], ["Ga", 0.8334, 0.0, 0.5396], ["Ga", 0.6677, 0.1678, 0.5388], ["Ga", 0.8334, 0.502, 0.5393], ["Ga", 0.999, 0.8328, 0.5391], ["Ga", 0.0001, 0.3334, 0.5379], ["N", 0.0, 0.5, 0.5256], ["N", 0.1667, 0.8333, 0.5256], ["N", 0.0, 0.0, 0.5256], ["N", 0.1667, 0.3333, 0.5256], ["N", 0.3333, 0.6667, 0.5256], ["N", 0.3333, 0.1667, 0.5256], ["N", 0.5, 0.5, 0.5256], ["N", 0.6667, 0.8333, 0.5256], ["N", 0.5, 0.0, 0.5256], ["N", 0.6667, 0.3333, 0.5256], ["N", 0.8333, 0.6667, 0.5256], ["N", 0.8333, 0.1667, 0.5256], ["Ga", 0.0, 0.5, 0.4841], ["Ga", 0.1667, 0.8333, 0.4841], ["Ga", 0.0, 0.0, 0.4841], ["Ga", 0.1667, 0.3333, 0.4841], ["Ga", 0.3333, 0.6667, 0.4841], ["Ga", 0.3333, 0.1667, 0.4841], ["Ga", 0.5, 0.5, 0.4841], ["Ga", 0.6667, 0.8333, 0.4841], ["Ga", 0.5, 0.0, 0.4841], ["Ga", 0.6667, 0.3333, 0.4841], ["Ga", 0.8333, 0.6667, 0.4841], ["Ga", 0.8333, 0.1667, 0.4841], ["N", 0.1667, 0.6667, 0.4706], ["N", 0.3333, 1.0, 0.4706], ["N", 0.1667, 0.1667, 0.4706], ["N", 0.3333, 0.5, 0.4706], ["N", 0.5, 0.8333, 0.4706], ["N", 0.5, 0.3333, 0.4706], ["N", 0.6667, 0.6667, 0.4706], ["N", 0.8333, 1.0, 0.4706], ["N", 0.6667, 0.1667, 0.4706], ["N", 0.8333, 0.5, 0.4706], ["N", 0.0, 0.8333, 0.4706], ["N", 1.0, 0.3333, 0.4706], ["Ga", 0.1667, 0.6667, 0.4291], ["Ga", 0.3333, 1.0, 0.4291], ["Ga", 0.1667, 0.1667, 0.4291], ["Ga", 0.3333, 0.5, 0.4291], ["Ga", 0.5, 0.8333, 0.4291], ["Ga", 0.5, 0.3333, 0.4291], ["Ga", 0.6667, 0.6667, 0.4291], ["Ga", 0.8333, 1.0, 0.4291], ["Ga", 0.6667, 0.1667, 0.4291], ["Ga", 0.8333, 0.5, 0.4291], ["Ga", 0.0, 0.8333, 0.4291], ["Ga", 1.0, 0.3333, 0.4291], ["N", 0.0, 0.5, 0.4156], ["N", 0.1667, 0.8333, 0.4156], ["N", 0.0, 0.0, 0.4156], ["N", 0.1667, 0.3333, 0.4156], ["N", 0.3333, 0.6667, 0.4156], ["N", 0.3333, 0.1667, 0.4156], ["N", 0.5, 0.5, 0.4156], ["N", 0.6667, 0.8333, 0.4156], ["N", 0.5, 0.0, 0.4156], ["N", 0.6667, 0.3333, 0.4156], ["N", 0.8333, 0.6667, 0.4156], ["N", 0.8333, 0.1667, 0.4156], ["Ga", 0.0, 0.5, 0.3741], ["Ga", 0.1667, 0.8333, 0.3741], ["Ga", 0.0, 0.0, 0.3741], ["Ga", 0.1667, 0.3333, 0.3741], ["Ga", 0.3333, 0.6667, 0.3741], ["Ga", 0.3333, 0.1667, 0.3741], ["Ga", 0.5, 0.5, 0.3741], ["Ga", 0.6667, 0.8333, 0.3741], ["Ga", 0.5, 0.0, 0.3741], ["Ga", 0.6667, 0.3333, 0.3741], ["Ga", 0.8333, 0.6667, 0.3741], ["Ga", 0.8333, 0.1667, 0.3741], ["N", 0.1667, 0.6667, 0.3606], ["N", 0.3333, 1.0, 0.3606], ["N", 0.1667, 0.1667, 0.3606], ["N", 0.3333, 0.5, 0.3606], ["N", 0.5, 0.8333, 0.3606], ["N", 0.5, 0.3333, 0.3606], ["N", 0.6667, 0.6667, 0.3606], ["N", 0.8333, 1.0, 0.3606], ["N", 0.6667, 0.1667, 0.3606], ["N", 0.8333, 0.5, 0.3606], ["N", 0.0, 0.8333, 0.3606], ["N", 1.0, 0.3333, 0.3606], ["H", 0.3333, 1.0, 0.339], ["H", 0.1667, 0.1667, 0.339], ["H", 0.3333, 0.5, 0.339], ["H", 0.5, 0.8333, 0.339], ["H", 0.6667, 0.6667, 0.339], ["H", 0.6667, 0.1667, 0.339], ["H", 0.8333, 0.5, 0.339], ["H", 0.0, 0.8333, 0.339], ["H", 1.0, 0.3333, 0.339], ["Ga", 0.9925, 0.4958, 0.999], ["Ga", 0.1673, 0.8295, 0.0018], ["Ga", 0.0031, 0.9983, 0.0019], ["Ga", 0.1677, 0.3306, 0.0025], ["Ga", 0.3347, 0.6628, 0.0012], ["Ga", 0.334, 0.159, 1.0], ["Ga", 0.5002, 0.4984, 0.0009], ["Ga", 0.6647, 0.8369, 0.0002], ["Ga", 0.5118, 0.9988, 0.9979], ["Ga", 0.6692, 0.3372, 0.001], ["Ga", 0.8301, 0.6634, 0.0019], ["Ga", 0.8164, 0.1503, 0.998], ["N", 0.1644, 0.6595, 0.0124], ["N", 0.3379, 0.996, 0.0138], ["N", 0.1705, 0.1638, 0.0142], ["N", 0.3318, 0.4955, 0.0145], ["N", 0.4962, 0.829, 0.0147], ["N", 0.4971, 0.3301, 0.0125], ["N", 0.6649, 0.6662, 0.0143], ["N", 0.837, 0.9971, 0.0139], ["N", 0.6651, 0.1716, 0.0143], ["N", 0.8338, 0.5001, 0.0157], ["N", 0.0002, 0.8312, 0.0135], ["N", 0.9937, 0.3262, 0.0114], ["Ga", 0.1662, 0.6651, 0.0546], ["Ga", 0.3352, 0.9999, 0.0547], ["Ga", 0.1678, 0.1661, 0.0555], ["Ga", 0.3336, 0.4999, 0.0556], ["Ga", 0.4998, 0.8337, 0.0552], ["Ga", 0.4998, 0.3328, 0.0547], ["Ga", 0.6665, 0.667, 0.0551], ["Ga", 0.8334, 0.9999, 0.055], ["Ga", 0.6663, 0.167, 0.0549], ["Ga", 0.8335, 0.4997, 0.0558], ["Ga", 0.9998, 0.8329, 0.0553], ["Ga", 0.9979, 0.3322, 0.0539], ["N", 0.0, 0.5, 0.0685], ["N", 0.1667, 0.8333, 0.0685], ["N", 0.0, 0.0, 0.0685], ["N", 0.1667, 0.3333, 0.0685], ["N", 0.3333, 0.6667, 0.0685], ["N", 0.3333, 0.1667, 0.0685], ["N", 0.5, 0.5, 0.0685], ["N", 0.6667, 0.8333, 0.0685], ["N", 0.5, 0.0, 0.0685], ["N", 0.6667, 0.3333, 0.0685], ["N", 0.8333, 0.6667, 0.0685], ["N", 0.8333, 0.1667, 0.0685], ["Ga", 0.0, 0.5, 0.11], ["Ga", 0.1667, 0.8333, 0.11], ["Ga", 0.0, 0.0, 0.11], ["Ga", 0.1667, 0.3333, 0.11], ["Ga", 0.3333, 0.6667, 0.11], ["Ga", 0.3333, 0.1667, 0.11], ["Ga", 0.5, 0.5, 0.11], ["Ga", 0.6667, 0.8333, 0.11], ["Ga", 0.5, 0.0, 0.11], ["Ga", 0.6667, 0.3333, 0.11], ["Ga", 0.8333, 0.6667, 0.11], ["Ga", 0.8333, 0.1667, 0.11], ["N", 0.1667, 0.6667, 0.1235], ["N", 0.3333, 1.0, 0.1235], ["N", 0.1667, 0.1667, 0.1235], ["N", 0.3333, 0.5, 0.1235], ["N", 0.5, 0.8333, 0.1235], ["N", 0.5, 0.3333, 0.1235], ["N", 0.6667, 0.6667, 0.1235], ["N", 0.8333, 1.0, 0.1235], ["N", 0.6667, 0.1667, 0.1235], ["N", 0.8333, 0.5, 0.1235], ["N", 0.0, 0.8333, 0.1235], ["N", 1.0, 0.3333, 0.1235], ["Ga", 0.1667, 0.6667, 0.165], ["Ga", 0.3333, 1.0, 0.165], ["Ga", 0.1667, 0.1667, 0.165], ["Ga", 0.3333, 0.5, 0.165], ["Ga", 0.5, 0.8333, 0.165], ["Ga", 0.5, 0.3333, 0.165], ["Ga", 0.6667, 0.6667, 0.165], ["Ga", 0.8333, 1.0, 0.165], ["Ga", 0.6667, 0.1667, 0.165], ["Ga", 0.8333, 0.5, 0.165], ["Ga", 0.0, 0.8333, 0.165], ["Ga", 1.0, 0.3333, 0.165], ["N", 0.0, 0.5, 0.1785], ["N", 0.1667, 0.8333, 0.1785], ["N", 0.0, 0.0, 0.1785], ["N", 0.1667, 0.3333, 0.1785], ["N", 0.3333, 0.6667, 0.1785], ["N", 0.3333, 0.1667, 0.1785], ["N", 0.5, 0.5, 0.1785], ["N", 0.6667, 0.8333, 0.1785], ["N", 0.5, 0.0, 0.1785], ["N", 0.6667, 0.3333, 0.1785], ["N", 0.8333, 0.6667, 0.1785], ["N", 0.8333, 0.1667, 0.1785], ["Ga", 0.0, 0.5, 0.22], ["Ga", 0.1667, 0.8333, 0.22], ["Ga", 0.0, 0.0, 0.22], ["Ga", 0.1667, 0.3333, 0.22], ["Ga", 0.3333, 0.6667, 0.22], ["Ga", 0.3333, 0.1667, 0.22], ["Ga", 0.5, 0.5, 0.22], ["Ga", 0.6667, 0.8333, 0.22], ["Ga", 0.5, 0.0, 0.22], ["Ga", 0.6667, 0.3333, 0.22], ["Ga", 0.8333, 0.6667, 0.22], ["Ga", 0.8333, 0.1667, 0.22], ["N", 0.1667, 0.6667, 0.2335], ["N", 0.3333, 1.0, 0.2335], ["N", 0.1667, 0.1667, 0.2335], ["N", 0.3333, 0.5, 0.2335], ["N", 0.5, 0.8333, 0.2335], ["N", 0.5, 0.3333, 0.2335], ["N", 0.6667, 0.6667, 0.2335], ["N", 0.8333, 1.0, 0.2335], ["N", 0.6667, 0.1667, 0.2335], ["N", 0.8333, 0.5, 0.2335], ["N", 0.0, 0.8333, 0.2335], ["N", 1.0, 0.3333, 0.2335], ["H", 0.3333, 1.0, 0.2551], ["H", 0.1667, 0.1667, 0.2551], ["H", 0.3333, 0.5, 0.2551], ["H", 0.5, 0.8333, 0.2551], ["H", 0.6667, 0.6667, 0.2551], ["H", 0.6667, 0.1667, 0.2551], ["H", 0.8333, 0.5, 0.2551], ["H", 0.0, 0.8333, 0.2551], ["H", 1.0, 0.3333, 0.2551], ["O", 0.4646, 0.893, 0.9045], ["O", 0.8439, 0.9218, 0.8485], ["O", 0.5531, 0.0421, 0.736], ["Sc", 0.9302, 0.7229, 0.7464], ["P", 0.4987, 0.2206, 0.8626], ["Sc", 0.5903, 0.9082, 0.9365], ["O", 0.2432, 0.0759, 0.71], ["O", 0.6592, 0.5237, 0.6221], ["P", 0.4875, 0.1333, 0.6473], ["O", 0.1393, 0.3506, 0.6308], ["O", 0.8554, 0.7559, 0.8865], ["O", 0.4773, 0.1083, 0.8868], ["P", 0.5606, 0.974, 0.8052], ["P", 0.249, 0.1185, 0.8261], ["O", 0.1075, 0.5382, 0.8635], ["O", 0.037, 0.2638, 0.804], ["O", 0.697, 0.0339, 0.6771], ["P", 0.467, 0.1816, 0.782], ["O", 0.3322, 0.1544, 0.8549], ["O", 0.2807, 0.9573, 0.9171], ["O", 0.5789, 0.213, 0.8389], ["O", 0.9967, 0.8162, 0.8427], ["O", 0.0429, 0.0034, 0.6318], ["O", 0.5192, 0.1522, 0.6776], ["P", 0.8826, 0.1916, 0.9211], ["O", 0.3729, 0.7761, 0.744], ["O", 0.9575, 0.5087, 0.9606], ["P", 0.0516, 0.1773, 0.9504], ["P", 0.0689, 0.8169, 0.8144], ["P", 0.0075, 0.3526, 0.6404], ["O", 0.5177, 0.0312, 0.6313], ["O", 0.897, 0.7429, 0.6356], ["O", 0.9207, 0.183, 0.7085], ["O", 0.6955, 0.3664, 0.9624], ["O", 0.0285, 0.1813, 0.9175], ["O", 0.1791, 0.3026, 0.9623], ["P", 0.8205, 0.5049, 0.9504], ["P", 0.7195, 0.4549, 0.7028], ["P", 0.4086, 0.6487, 0.6498], ["O", 0.4817, 0.0555, 0.7948], ["O", 0.9818, 0.7954, 0.7889], ["O", 0.0194, 0.0363, 0.9615], ["P", 0.0907, 0.4183, 0.8031], ["O", 0.6183, 0.2963, 0.634], ["P", 0.3034, 0.9745, 0.9502], ["O", 0.8483, 0.2845, 0.7517], ["O", 0.3607, 0.104, 0.7574], ["O", 0.331, 0.2977, 0.737], ["O", 0.2083, 0.968, 0.8155], ["O", 0.5081, 0.6796, 0.9194], ["O", 0.3614, 0.1368, 0.6343], ["O", 0.5492, 0.6265, 0.717], ["O", 0.5469, 0.3565, 0.878], ["Sc", 0.4057, 0.4262, 0.7016], ["O", 0.8757, 0.2157, 0.6321], ["O", 0.6685, 0.0126, 0.9739], ["O", 0.7235, 0.9022, 0.6352], ["P", 0.4935, 0.64, 0.95], ["O", 0.8137, 0.5953, 0.7152], ["O", 0.156, 0.8497, 0.6314], ["O", 0.1723, 0.851, 0.9625], ["O", 0.504, 0.7997, 0.6642], ["O", 0.2304, 0.5217, 0.8157], ["O", 0.5689, 0.3912, 0.7108], ["O", 0.0146, 0.3743, 0.6728], ["P", 0.8454, 0.7882, 0.8556], ["O", 0.3657, 0.2086, 0.8041], ["Sc", 0.9081, 0.1171, 0.8317], ["P", 0.6142, 0.4301, 0.648], ["O", 0.3556, 0.547, 0.6735], ["O", 0.9184, 0.1987, 0.9564], ["O", 0.7335, 0.6502, 0.8435], ["O", 0.4558, 0.8547, 0.8233], ["O", 0.7966, 0.7992, 0.7357], ["O", 0.7624, 0.0482, 0.9152], ["Sc", 0.7454, 0.5333, 0.8799], ["Sc", 0.7219, 0.16, 0.7121], ["O", 0.2996, 0.6646, 0.6326], ["O", 0.6315, 0.7717, 0.9624], ["O", 0.1312, 0.7234, 0.8166], ["O", 0.631, 0.8806, 0.7275], ["O", 0.3717, 0.658, 0.9627], ["P", 0.9652, 0.4255, 0.8527], ["O", 0.3225, 0.1153, 0.9601], ["O", 0.9548, 0.5528, 0.7533], ["O", 0.0982, 0.8291, 0.7242], ["O", 0.8048, 0.5119, 0.919], ["O", 0.5942, 0.3116, 0.7765], ["O", 0.0586, 0.8945, 0.6762], ["O", 0.9737, 0.4404, 0.8182], ["O", 0.89, 0.3195, 0.9118], ["P", 0.6667, 0.8986, 0.6646], ["O", 0.1241, 0.1303, 0.8311], ["O", 0.4758, 0.3941, 0.6597], ["O", 0.934, 0.2743, 0.8571], ["O", 0.9971, 0.478, 0.6298], ["O", 0.7231, 0.8223, 0.6855], ["P", 0.2508, 0.1418, 0.7411], ["O", 0.8505, 0.4543, 0.861], ["Sc", 0.2639, 0.698, 0.8399], ["P", 0.0385, 0.8706, 0.6434], ["P", 0.3769, 0.9479, 0.8924], ["O", 0.705, 0.0593, 0.8175], ["O", 0.4861, 0.5066, 0.9612], ["P", 0.1819, 0.9169, 0.6992], ["O", 0.5833, 0.9146, 0.7765], ["O", 0.2862, 0.8931, 0.6857], ["O", 0.7749, 0.3545, 0.7037], ["O", 0.4352, 0.9662, 0.9579], ["O", 0.1182, 0.0727, 0.7567], ["O", 0.0942, 0.4579, 0.7714], ["O", 0.061, 0.4405, 0.7216], ["P", 0.0481, 0.3186, 0.7014], ["P", 0.6738, 0.7701, 0.7178], ["O", 0.5036, 0.6328, 0.628], ["P", 0.9713, 0.4278, 0.7494], ["P", 0.5137, 0.8952, 0.7453], ["O", 0.2868, 0.8629, 0.8684], ["O", 0.1816, 0.3194, 0.6988], ["O", 0.8188, 0.6331, 0.9636], ["O", 0.7358, 0.4954, 0.669]]}, "structure_after_r2scan": {"lattice_angstrom": [[9.567, 5.524, 0.0], [-9.567, 5.524, 0.0], [0.0, 0.0, 47.225]], "sites_fractional": [["Ga", 0.0011, 0.5015, 0.5916], ["Ga", 0.1659, 0.8345, 0.592], ["Ga", 0.0016, 0.0004, 0.5938], ["Ga", 0.167, 0.3358, 0.5924], ["Ga", 0.3308, 0.6668, 0.5939], ["Ga", 0.3334, 0.1635, 0.5945], ["Ga", 0.5098, 0.5164, 0.5958], ["Ga", 0.6683, 0.8372, 0.5975], ["Ga", 0.4995, 0.0014, 0.5924], ["Ga", 0.6628, 0.3362, 0.5921], ["Ga", 0.8336, 0.6702, 0.5969], ["Ga", 0.8366, 0.1715, 0.5934], ["N", 0.167, 0.6686, 0.5797], ["N", 0.3334, 0.9998, 0.5793], ["N", 0.1692, 0.1685, 0.5814], ["N", 0.3351, 0.5017, 0.5807], ["N", 0.502, 0.8349, 0.5818], ["N", 0.4945, 0.3355, 0.5808], ["N", 0.6746, 0.6793, 0.5808], ["N", 0.835, 0.0034, 0.5817], ["N", 0.6687, 0.1702, 0.5804], ["N", 0.8334, 0.5032, 0.5812], ["N", 0.9988, 0.8338, 0.5793], ["N", 0.0012, 0.335, 0.5783], ["Ga", 0.1671, 0.6672, 0.5387], ["Ga", 0.3331, 0.0001, 0.5386], ["Ga", 0.1672, 0.1666, 0.5395], ["Ga", 0.3341, 0.5001, 0.5394], ["Ga", 0.5012, 0.8332, 0.5398], ["Ga", 0.4982, 0.3339, 0.5395], ["Ga", 0.6686, 0.6691, 0.5399], ["Ga", 0.8332, 0.9997, 0.5399], ["Ga", 0.6675, 0.1673, 0.539], ["Ga", 0.8334, 0.5016, 0.5394], ["Ga", 0.9989, 0.8328, 0.539], ["Ga", 0.0, 0.3332, 0.5381], ["N", 0.0, 0.5, 0.5256], ["N", 0.1667, 0.8333, 0.5256], ["N", 0.0, 0.0, 0.5256], ["N", 0.1667, 0.3333, 0.5256], ["N", 0.3333, 0.6667, 0.5256], ["N", 0.3333, 0.1667, 0.5256], ["N", 0.5, 0.5, 0.5256], ["N", 0.6667, 0.8333, 0.5256], ["N", 0.5, 0.0, 0.5256], ["N", 0.6667, 0.3333, 0.5256], ["N", 0.8333, 0.6667, 0.5256], ["N", 0.8333, 0.1667, 0.5256], ["Ga", 0.0, 0.5, 0.4841], ["Ga", 0.1667, 0.8333, 0.4841], ["Ga", 0.0, 0.0, 0.4841], ["Ga", 0.1667, 0.3333, 0.4841], ["Ga", 0.3333, 0.6667, 0.4841], ["Ga", 0.3333, 0.1667, 0.4841], ["Ga", 0.5, 0.5, 0.4841], ["Ga", 0.6667, 0.8333, 0.4841], ["Ga", 0.5, 0.0, 0.4841], ["Ga", 0.6667, 0.3333, 0.4841], ["Ga", 0.8333, 0.6667, 0.4841], ["Ga", 0.8333, 0.1667, 0.4841], ["N", 0.1667, 0.6667, 0.4706], ["N", 0.3333, 1.0, 0.4706], ["N", 0.1667, 0.1667, 0.4706], ["N", 0.3333, 0.5, 0.4706], ["N", 0.5, 0.8333, 0.4706], ["N", 0.5, 0.3333, 0.4706], ["N", 0.6667, 0.6667, 0.4706], ["N", 0.8333, 1.0, 0.4706], ["N", 0.6667, 0.1667, 0.4706], ["N", 0.8333, 0.5, 0.4706], ["N", 0.0, 0.8333, 0.4706], ["N", 1.0, 0.3333, 0.4706], ["Ga", 0.1667, 0.6667, 0.4291], ["Ga", 0.3333, 1.0, 0.4291], ["Ga", 0.1667, 0.1667, 0.4291], ["Ga", 0.3333, 0.5, 0.4291], ["Ga", 0.5, 0.8333, 0.4291], ["Ga", 0.5, 0.3333, 0.4291], ["Ga", 0.6667, 0.6667, 0.4291], ["Ga", 0.8333, 1.0, 0.4291], ["Ga", 0.6667, 0.1667, 0.4291], ["Ga", 0.8333, 0.5, 0.4291], ["Ga", 0.0, 0.8333, 0.4291], ["Ga", 1.0, 0.3333, 0.4291], ["N", 0.0, 0.5, 0.4156], ["N", 0.1667, 0.8333, 0.4156], ["N", 0.0, 0.0, 0.4156], ["N", 0.1667, 0.3333, 0.4156], ["N", 0.3333, 0.6667, 0.4156], ["N", 0.3333, 0.1667, 0.4156], ["N", 0.5, 0.5, 0.4156], ["N", 0.6667, 0.8333, 0.4156], ["N", 0.5, 0.0, 0.4156], ["N", 0.6667, 0.3333, 0.4156], ["N", 0.8333, 0.6667, 0.4156], ["N", 0.8333, 0.1667, 0.4156], ["Ga", 0.0, 0.5, 0.3741], ["Ga", 0.1667, 0.8333, 0.3741], ["Ga", 0.0, 0.0, 0.3741], ["Ga", 0.1667, 0.3333, 0.3741], ["Ga", 0.3333, 0.6667, 0.3741], ["Ga", 0.3333, 0.1667, 0.3741], ["Ga", 0.5, 0.5, 0.3741], ["Ga", 0.6667, 0.8333, 0.3741], ["Ga", 0.5, 0.0, 0.3741], ["Ga", 0.6667, 0.3333, 0.3741], ["Ga", 0.8333, 0.6667, 0.3741], ["Ga", 0.8333, 0.1667, 0.3741], ["N", 0.1667, 0.6667, 0.3606], ["N", 0.3333, 1.0, 0.3606], ["N", 0.1667, 0.1667, 0.3606], ["N", 0.3333, 0.5, 0.3606], ["N", 0.5, 0.8333, 0.3606], ["N", 0.5, 0.3333, 0.3606], ["N", 0.6667, 0.6667, 0.3606], ["N", 0.8333, 1.0, 0.3606], ["N", 0.6667, 0.1667, 0.3606], ["N", 0.8333, 0.5, 0.3606], ["N", 0.0, 0.8333, 0.3606], ["N", 1.0, 0.3333, 0.3606], ["H", 0.3333, 1.0, 0.339], ["H", 0.1667, 0.1667, 0.339], ["H", 0.3333, 0.5, 0.339], ["H", 0.5, 0.8333, 0.339], ["H", 0.6667, 0.6667, 0.339], ["H", 0.6667, 0.1667, 0.339], ["H", 0.8333, 0.5, 0.339], ["H", 0.0, 0.8333, 0.339], ["H", 1.0, 0.3333, 0.339], ["Ga", 0.992, 0.496, 0.9987], ["Ga", 0.1666, 0.83, 0.0018], ["Ga", 0.0022, 0.9988, 0.0017], ["Ga", 0.1675, 0.3306, 0.0022], ["Ga", 0.334, 0.6631, 0.001], ["Ga", 0.3334, 0.1588, 0.9998], ["Ga", 0.4994, 0.4984, 0.0006], ["Ga", 0.6639, 0.8344, 0.0006], ["Ga", 0.5119, 0.9995, 0.9975], ["Ga", 0.6688, 0.337, 0.001], ["Ga", 0.8299, 0.6632, 0.0016], ["Ga", 0.8152, 0.1507, 0.9974], ["N", 0.164, 0.6601, 0.0124], ["N", 0.3377, 0.9963, 0.0138], ["N", 0.1701, 0.1637, 0.0142], ["N", 0.3315, 0.4957, 0.0144], ["N", 0.4965, 0.8299, 0.0145], ["N", 0.4965, 0.3303, 0.0124], ["N", 0.6646, 0.6652, 0.0143], ["N", 0.8353, 0.997, 0.0136], ["N", 0.6648, 0.1718, 0.0144], ["N", 0.8337, 0.5003, 0.0156], ["N", 0.9993, 0.8314, 0.0135], ["N", 0.9937, 0.3265, 0.0112], ["Ga", 0.166, 0.6651, 0.0546], ["Ga", 0.3354, 0.0001, 0.0547], ["Ga", 0.1678, 0.1662, 0.0554], ["Ga", 0.3335, 0.4998, 0.0555], ["Ga", 0.4996, 0.8339, 0.0551], ["Ga", 0.4996, 0.3328, 0.0546], ["Ga", 0.6665, 0.6667, 0.0551], ["Ga", 0.8332, 0.0, 0.0549], ["Ga", 0.6661, 0.167, 0.0549], ["Ga", 0.8334, 0.4998, 0.0557], ["Ga", 0.9995, 0.8329, 0.0552], ["Ga", 0.9977, 0.3322, 0.0538], ["N", 0.0, 0.5, 0.0685], ["N", 0.1667, 0.8333, 0.0685], ["N", 0.0, 0.0, 0.0685], ["N", 0.1667, 0.3333, 0.0685], ["N", 0.3333, 0.6667, 0.0685], ["N", 0.3333, 0.1667, 0.0685], ["N", 0.5, 0.5, 0.0685], ["N", 0.6667, 0.8333, 0.0685], ["N", 0.5, 0.0, 0.0685], ["N", 0.6667, 0.3333, 0.0685], ["N", 0.8333, 0.6667, 0.0685], ["N", 0.8333, 0.1667, 0.0685], ["Ga", 0.0, 0.5, 0.11], ["Ga", 0.1667, 0.8333, 0.11], ["Ga", 0.0, 0.0, 0.11], ["Ga", 0.1667, 0.3333, 0.11], ["Ga", 0.3333, 0.6667, 0.11], ["Ga", 0.3333, 0.1667, 0.11], ["Ga", 0.5, 0.5, 0.11], ["Ga", 0.6667, 0.8333, 0.11], ["Ga", 0.5, 0.0, 0.11], ["Ga", 0.6667, 0.3333, 0.11], ["Ga", 0.8333, 0.6667, 0.11], ["Ga", 0.8333, 0.1667, 0.11], ["N", 0.1667, 0.6667, 0.1235], ["N", 0.3333, 1.0, 0.1235], ["N", 0.1667, 0.1667, 0.1235], ["N", 0.3333, 0.5, 0.1235], ["N", 0.5, 0.8333, 0.1235], ["N", 0.5, 0.3333, 0.1235], ["N", 0.6667, 0.6667, 0.1235], ["N", 0.8333, 1.0, 0.1235], ["N", 0.6667, 0.1667, 0.1235], ["N", 0.8333, 0.5, 0.1235], ["N", 0.0, 0.8333, 0.1235], ["N", 1.0, 0.3333, 0.1235], ["Ga", 0.1667, 0.6667, 0.165], ["Ga", 0.3333, 1.0, 0.165], ["Ga", 0.1667, 0.1667, 0.165], ["Ga", 0.3333, 0.5, 0.165], ["Ga", 0.5, 0.8333, 0.165], ["Ga", 0.5, 0.3333, 0.165], ["Ga", 0.6667, 0.6667, 0.165], ["Ga", 0.8333, 1.0, 0.165], ["Ga", 0.6667, 0.1667, 0.165], ["Ga", 0.8333, 0.5, 0.165], ["Ga", 0.0, 0.8333, 0.165], ["Ga", 1.0, 0.3333, 0.165], ["N", 0.0, 0.5, 0.1785], ["N", 0.1667, 0.8333, 0.1785], ["N", 0.0, 0.0, 0.1785], ["N", 0.1667, 0.3333, 0.1785], ["N", 0.3333, 0.6667, 0.1785], ["N", 0.3333, 0.1667, 0.1785], ["N", 0.5, 0.5, 0.1785], ["N", 0.6667, 0.8333, 0.1785], ["N", 0.5, 0.0, 0.1785], ["N", 0.6667, 0.3333, 0.1785], ["N", 0.8333, 0.6667, 0.1785], ["N", 0.8333, 0.1667, 0.1785], ["Ga", 0.0, 0.5, 0.22], ["Ga", 0.1667, 0.8333, 0.22], ["Ga", 0.0, 0.0, 0.22], ["Ga", 0.1667, 0.3333, 0.22], ["Ga", 0.3333, 0.6667, 0.22], ["Ga", 0.3333, 0.1667, 0.22], ["Ga", 0.5, 0.5, 0.22], ["Ga", 0.6667, 0.8333, 0.22], ["Ga", 0.5, 0.0, 0.22], ["Ga", 0.6667, 0.3333, 0.22], ["Ga", 0.8333, 0.6667, 0.22], ["Ga", 0.8333, 0.1667, 0.22], ["N", 0.1667, 0.6667, 0.2335], ["N", 0.3333, 1.0, 0.2335], ["N", 0.1667, 0.1667, 0.2335], ["N", 0.3333, 0.5, 0.2335], ["N", 0.5, 0.8333, 0.2335], ["N", 0.5, 0.3333, 0.2335], ["N", 0.6667, 0.6667, 0.2335], ["N", 0.8333, 1.0, 0.2335], ["N", 0.6667, 0.1667, 0.2335], ["N", 0.8333, 0.5, 0.2335], ["N", 0.0, 0.8333, 0.2335], ["N", 1.0, 0.3333, 0.2335], ["H", 0.3333, 1.0, 0.2551], ["H", 0.1667, 0.1667, 0.2551], ["H", 0.3333, 0.5, 0.2551], ["H", 0.5, 0.8333, 0.2551], ["H", 0.6667, 0.6667, 0.2551], ["H", 0.6667, 0.1667, 0.2551], ["H", 0.8333, 0.5, 0.2551], ["H", 0.0, 0.8333, 0.2551], ["H", 1.0, 0.3333, 0.2551], ["O", 0.4642, 0.8961, 0.9043], ["O", 0.8389, 0.91, 0.8464], ["O", 0.5516, 0.0298, 0.7379], ["Sc", 0.9316, 0.7147, 0.7455], ["P", 0.4932, 0.2162, 0.861], ["Sc", 0.591, 0.9128, 0.9361], ["O", 0.2387, 0.0538, 0.708], ["O", 0.6553, 0.5127, 0.622], ["P", 0.4734, 0.1228, 0.647], ["O", 0.1348, 0.3428, 0.6312], ["O", 0.8517, 0.7498, 0.8854], ["O", 0.4676, 0.1049, 0.8857], ["P", 0.5524, 0.9592, 0.8053], ["P", 0.2449, 0.1083, 0.8243], ["O", 0.1039, 0.5258, 0.8641], ["O", 0.0354, 0.2583, 0.8031], ["O", 0.6915, 0.0286, 0.6789], ["P", 0.4562, 0.1596, 0.7799], ["O", 0.3279, 0.1546, 0.8531], ["O", 0.2777, 0.9561, 0.9172], ["O", 0.5725, 0.2046, 0.8377], ["O", 0.9945, 0.8068, 0.8419], ["O", 0.0356, 0.9921, 0.6322], ["O", 0.4989, 0.143, 0.6773], ["P", 0.886, 0.1934, 0.9205], ["O", 0.3681, 0.7624, 0.7415], ["O", 0.956, 0.5086, 0.9605], ["P", 0.0524, 0.1778, 0.9503], ["P", 0.0694, 0.8068, 0.8141], ["P", 0.0044, 0.3473, 0.6409], ["O", 0.5046, 0.0202, 0.6314], ["O", 0.8908, 0.7315, 0.635], ["O", 0.9239, 0.1753, 0.7092], ["O", 0.6944, 0.3647, 0.9623], ["O", 0.0309, 0.1803, 0.9174], ["O", 0.1806, 0.3023, 0.9622], ["P", 0.8186, 0.5034, 0.9502], ["P", 0.7209, 0.4454, 0.7026], ["P", 0.4097, 0.6445, 0.65], ["O", 0.4718, 0.0374, 0.7945], ["O", 0.9858, 0.7869, 0.7882], ["O", 0.0181, 0.0364, 0.9616], ["P", 0.09, 0.4129, 0.8032], ["O", 0.608, 0.2835, 0.6334], ["P", 0.2998, 0.9724, 0.9502], ["O", 0.8505, 0.2726, 0.7533], ["O", 0.3453, 0.0753, 0.7565], ["O", 0.3271, 0.2742, 0.7351], ["O", 0.2092, 0.9567, 0.8158], ["O", 0.5071, 0.6796, 0.9194], ["O", 0.3507, 0.1297, 0.633], ["O", 0.5481, 0.6198, 0.7167], ["O", 0.5438, 0.3533, 0.8762], ["Sc", 0.4061, 0.4186, 0.7017], ["O", 0.8713, 0.2122, 0.6322], ["O", 0.6685, 0.0206, 0.9727], ["O", 0.7208, 0.9031, 0.6358], ["P", 0.4919, 0.6422, 0.95], ["O", 0.8223, 0.588, 0.7131], ["O", 0.1499, 0.8399, 0.6308], ["O", 0.1682, 0.8502, 0.9626], ["O", 0.5017, 0.794, 0.6648], ["O", 0.2296, 0.5143, 0.816], ["O", 0.5722, 0.3905, 0.7109], ["O", 0.0098, 0.3657, 0.6734], ["P", 0.8432, 0.7788, 0.8542], ["O", 0.3591, 0.1947, 0.8016], ["Sc", 0.9039, 0.1069, 0.8298], ["P", 0.6103, 0.4188, 0.6479], ["O", 0.3568, 0.5396, 0.673], ["O", 0.9211, 0.2015, 0.956], ["O", 0.7337, 0.6388, 0.8423], ["O", 0.4523, 0.847, 0.8253], ["O", 0.7974, 0.7882, 0.735], ["O", 0.7648, 0.0504, 0.9148], ["Sc", 0.744, 0.5262, 0.879], ["Sc", 0.728, 0.1509, 0.716], ["O", 0.2999, 0.6587, 0.6327], ["O", 0.6283, 0.775, 0.9626], ["O", 0.1299, 0.7118, 0.817], ["O", 0.6327, 0.872, 0.729], ["O", 0.3676, 0.6556, 0.9625], ["P", 0.9622, 0.4142, 0.8529], ["O", 0.321, 0.1141, 0.96], ["O", 0.9419, 0.5374, 0.7542], ["O", 0.1001, 0.8073, 0.723], ["O", 0.8023, 0.5081, 0.9189], ["O", 0.5835, 0.2867, 0.7731], ["O", 0.0504, 0.8746, 0.676], ["O", 0.9725, 0.4329, 0.8186], ["O", 0.8969, 0.3222, 0.9109], ["P", 0.664, 0.896, 0.6655], ["O", 0.1169, 0.1159, 0.8281], ["O", 0.4741, 0.388, 0.66], ["O", 0.9307, 0.2622, 0.8564], ["O", 0.9974, 0.4746, 0.6303], ["O", 0.7217, 0.8182, 0.6857], ["P", 0.2424, 0.1186, 0.7389], ["O", 0.8463, 0.4415, 0.8611], ["Sc", 0.261, 0.6875, 0.8409], ["P", 0.032, 0.8586, 0.6431], ["P", 0.3718, 0.9452, 0.8921], ["O", 0.6999, 0.0487, 0.8158], ["O", 0.4877, 0.5099, 0.961], ["P", 0.178, 0.8953, 0.6977], ["O", 0.5639, 0.8864, 0.7775], ["O", 0.2789, 0.8713, 0.6828], ["O", 0.7679, 0.3385, 0.7048], ["O", 0.4299, 0.9613, 0.9579], ["O", 0.106, 0.0497, 0.753], ["O", 0.0944, 0.4569, 0.7718], ["O", 0.0548, 0.4338, 0.722], ["P", 0.0473, 0.3137, 0.7019], ["P", 0.6734, 0.7623, 0.7178], ["O", 0.5073, 0.6326, 0.628], ["P", 0.9683, 0.4191, 0.7503], ["P", 0.5078, 0.8799, 0.7455], ["O", 0.2787, 0.8554, 0.869], ["O", 0.1834, 0.3207, 0.6994], ["O", 0.8158, 0.6313, 0.9634], ["O", 0.734, 0.4765, 0.6684]]}, "definitions": "The barrier for holes is the channel's valence edge less the insulator's, and that for electrons is the insulator's conduction edge less the channel's. By our own rule, the glass's valence edge passes over one filled level for every 20 anions, which in oxides usually puts it 0.2 to 0.7 eV under the highest, and with nitrogen can put it further. Its conduction edge passes over up to as many empty levels that are spread over fewer than ten atoms.", "run_times": ["r²SCAN and HSE06 on the channel's crystal (4 atoms): 11 s on 16 vCPUs (Intel Xeon).", "melt, quench and vibrations of the glass with PET-MAD, 6 runs (112 atoms): 2,142 to 3,061 s each on 4 vCPUs (AMD EPYC).", "r²SCAN relaxation of the glass in the DFT code, 5 runs (112 atoms): 196 to 743 s each on 16 vCPUs (AMD EPYC, Intel Xeon).", "levels of the glass in the DFT code, once with HSE06 and twice with dielectric-dependent PBE0, 5 runs (112 atoms): 290 to 446 s each on 16 vCPUs (AMD EPYC, Intel Xeon).", "r²SCAN relaxation of the glass in the DFT code, with no result: 1,686 s on 16 vCPUs (Intel Xeon).", "melt and quench of the insulator on the channel with PET-MAD, 10 runs (289 atoms): 898 to 2,564 s each on 16 vCPUs (AMD EPYC, Intel Xeon).", "r²SCAN relaxation of the stack in the DFT code, 10 runs (379 atoms): 426 to 1,773 s each on 16 vCPUs (AMD EPYC, Intel Xeon)."]}